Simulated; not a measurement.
{"formula": "Ba2GaBiAs", "space_group": "P2_1/m", "property": "Bader charges", "method": {"name": "r²SCAN+rVV10, with Bader's analysis of the density", "program": "our DFT code", "known_error": "In our tests on over 100 crystals, our DFT code's and VASP's mean charges of an element differed by 0.01 e in the median, and by about 0.3 e at most, in perchlorates, where our DFT code's match a calculation with all the electrons."}, "notes": ["A Bader charge is not an oxidation state: in a salt it's usually smaller, and in an alloy it also counts how the atoms share the space.", "Our own script averages the atoms' charges, and gives any maximum of the density on a bond between two like atoms of a non-metal or metalloid to those atoms.", "Electrons between the atoms, as in an electride, count as an atom's unless the density has a maximum there.", "The values leave out spin–orbit coupling."], "values": {"mean_charges_e": {"Ba": 1.28, "Ga": -0.13, "Bi": -0.99, "As": -1.44}, "mean_basin_volumes_Å3": {"Ba": 31.0, "Ga": 25.5, "Bi": 51.7, "As": 38.9}}, "structure": {"cell": {"a": 7.697, "b": 4.712, "c": 10.27, "beta": 106.98}, "sites": [["Ba", "2e", 0.2127, 0.25, 0.399], ["Ba", "2e", 0.2499, 0.25, 0.9799], ["Ga", "2e", 0.5182, 0.25, 0.7192], ["Bi", "2e", 0.6849, 0.25, 0.2963], ["As", "2e", 0.8345, 0.25, 0.831]], "relaxed_in": "r²SCAN+rVV10", "starting_structure": "a calculated one from the Alexandria database"}, "ground_state": {"method": "r²SCAN+rVV10", "program": "our DFT code", "energy_above_hull_meV_per_atom": 68, "magnetic_order": "none"}, "run_times": {"this_property": ["Our DFT code, r²SCAN+rVV10 single point with Bader charges (10 atoms, 270 k-points): 23 s on 16 vCPUs (AMD EPYC)."]}}